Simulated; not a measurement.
{"formula": "Ba4BiSbO8", "space_group": "Cmmm", "property": "spin–orbit splittings at the band edges", "method": {"name": "r²SCAN with spin–orbit coupling", "program": "dft", "known_error": "In our tests on 11 semiconductors with no atom heavier than tellurium, r²SCAN's split-off energies were typically 5% under the measured ones (in Carrier and Wei, arXiv:cond-mat/0403409), while its gaps are usually too narrow, and its spin splittings have had only one test against measurement (Sakano et al., arXiv:1205.3005)."}, "notes": ["The bands, and so the gap, were made self-consistent with spin–orbit coupling, with no atom moved.", "The crystal has an inversion, which with time reversal keeps every level twofold, so no band's spins are split.", "Coordinates of k are in the reciprocal axes of the conventional cell.", "The remaining notes are on the crystal's structure and ground state.", "With spin–orbit coupling a gap in r²SCAN is usually too narrow, so it needn't be nearer the real one than the gap without."], "structure": {"cell": {"a": 6.031, "b": 13.495, "c": 6.089}, "sites": [["Ba", "4i", 0, 0.355, 0], ["Ba", "4j", 0, 0.1482, 0.5], ["Bi", "2a", 0, 0, 0], ["Sb", "2c", 0.5, 0, 0.5], ["O", "4i", 0, 0.1721, 0], ["O", "4j", 0, 0.3488, 0.5], ["O", "8o", 0.2647, 0, 0.2723]], "relaxed_in": "r²SCAN", "starting_structure": "a guess, made by putting other elements into another crystal's structure, and relaxing or resizing it with learned potentials"}, "values": {"r²SCAN_gap_without_the_coupling_eV": 2.12, "r²SCAN_gap_with_the_coupling_eV": 1.92, "valence_top_at": "zone-boundary point k = (0.5, 0.5, 0.5)", "conduction_bottom_at": "zone-boundary point k = (0, 0, 0.5)", "valence_spin_splitting_meV": 0, "valence_spin_splitting_coefficient_α_eV_Å": 0, "conduction_spin_splitting_meV": 0, "conduction_spin_splitting_coefficient_α_eV_Å": 0}, "ground_state": {"method": "r²SCAN", "program": "dft", "energy_above_hull_meV_per_atom": 5, "magnetic_order": "none"}, "notes_on_the_results": {"notes": ["Without the coupling, neither edge is a threefold level that lies clear of the other bands, so no split-off energy is given.", "The remaining notes are on the crystal's structure and ground state.", "Without spin–orbit coupling, a wide gap in r²SCAN of an oxide of Bi is typically within about 10% of the measured edge of absorption."]}, "run_times": {"this_property": ["r²SCAN+SOC single point with band energies (14 atoms, 36 k-points, with a search for the band edges over many further k-points): 13 s on 16 vCPUs (AMD EPYC)."]}}